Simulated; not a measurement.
{"formula": "C12H12F3NO3S", "space_group": "P1", "property": "band gap", "method": {"name": "HSE06, without phonons or spin–orbit coupling, but for the values that name the coupling", "program": "dft", "known_error": "In our tests on crystals of molecules or rare-gas atoms, HSE06's gap was 2 to 4.6 eV narrower than our G₀W₀'s and 3.8 narrower than one measured band gap, though 0.3 above one edge of absorption."}, "notes": ["Coordinates of k are in the reciprocal axes of the conventional cell."], "caution": "The crystal's structure or ground state is in some doubt; see the notes after the results.", "values": {"band_gap_eV": 5.02, "gap_type": "direct", "valence_top_at": "zone-boundary point k = (0.5, 0.5, 0.5)", "conduction_bottom_at": "zone-boundary point k = (0.5, 0.5, 0.5)", "least_direct_gap_eV": 5.02, "band_gap_with_spin_orbit_eV": 5.02}, "structure": {"cell": {"a": 4.902, "b": 6.372, "c": 10.794, "alpha": 83.55, "beta": 74.28, "gamma": 67.28}, "sites": [["C", "1a", 0, 0, 0], ["C", "1a", 0.0169, 0.1669, 0.0674], ["C", "1a", 0.0834, 0.349, 0.7202], ["C", "1a", 0.1921, 0.3816, 0.4787], ["C", "1a", 0.1466, 0.7701, 0.0236], ["C", "1a", 0.1835, 0.1008, 0.1596], ["C", "1a", 0.3301, 0.311, 0.5927], ["C", "1a", 0.3136, 0.9474, 0.6797], ["C", "1a", 0.3108, 0.7075, 0.117], ["C", "1a", 0.3345, 0.8706, 0.1854], ["C", "1a", 0.5177, 0.0555, 0.5887], ["C", "1a", 0.52, 0.803, 0.2833], ["H", "1a", 0.1601, 0.3964, 0.795], ["H", "1a", 0.1367, 0.6433, 0.9682], ["H", "1a", 0.2018, 0.2293, 0.2112], ["H", "1a", 0.4631, 0.4154, 0.5894], ["H", "1a", 0.3722, 0.8202, 0.3809], ["H", "1a", 0.4253, 0.5284, 0.1356], ["H", "1a", 0.5958, -0.0184, 0.4934], ["H", "1a", 0.7189, 0.0141, 0.6257], ["H", "1a", 0.679, 0.6267, 0.2718], ["H", "1a", 0.6502, 0.9118, 0.2753], ["H", "1a", 0.8632, 0.4782, 0.7143], ["H", "1a", 0.9053, 0.3452, 0.0459], ["O", "1a", 0.3578, 0.7467, 0.6927], ["O", "1a", 0.5755, 0.3062, 0.9051], ["O", "1a", 0.731, 0.8995, 0.8503], ["N", "1a", 0.0613, 0.123, 0.7477], ["S", "1a", 0.8056, 0.0825, 0.8781], ["F", "1a", 0.4104, 0.3428, 0.3668], ["F", "1a", 1.0158, 0.2653, 0.4719], ["F", "1a", 1.015, 0.6037, 0.4796]], "relaxed_in": "r²SCAN+rVV10", "starting_structure": "a measured one from the Crystallography Open Database"}, "ground_state": {"method": "r²SCAN+rVV10", "program": "dft", "energy_above_hull_meV_per_atom": 260, "band_gap_eV": 4.22, "magnetic_order": "none"}, "notes_on_the_results": {"notes": ["Spin–orbit coupling doesn't change the gap in r²SCAN on this structure, and so is taken not to change HSE06's.", "The remaining notes are on the crystal's structure and ground state.", "The crystal's relaxation moved far from the starting structure.", "Its volume ends 10% smaller than in the measured structure from which it began. The calculation leaves out thermal and zero-point expansion."]}, "run_times": {"this_property": ["HSE06 single point with band energies (32 atoms, 24 k-points, bands at 4 k-points): 20 s on 16 vCPUs (AMD EPYC).", "r²SCAN single point, 2 runs (32 atoms): 5 s (32 k-points) and 19 s (140 k-points) on 16 vCPUs (AMD EPYC).", "r²SCAN single point with band energies, 2 runs (32 atoms, 32 k-points): 12 s (bands at 32 k-points) and 24 s (bands at 143 k-points) on 16 vCPUs (AMD EPYC).", "r²SCAN+SOC single point with band energies (32 atoms, 32 k-points, with a search for the band edges over many further k-points): 63 s on 16 vCPUs (AMD EPYC).", "Together these used 38 vCPU-minutes.", "Of these, the runs added for a study of the band edges with spin–orbit coupling (methods run: r²SCAN, r²SCAN+SOC) used 33 vCPU-minutes.", "A calculation may also rest on runs that weren't added for it."]}}